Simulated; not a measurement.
{"property": "energy of a planar fault", "host": "GaAs", "host_structure": "zinc-blende", "fault": "intrinsic stacking fault on (1 1 1)", "condition": "+2% of biaxial strain", "series": ["The intrinsic stacking fault on (1 1 1) in zinc-blende GaAs, by biaxial strain"], "definition": "The energy is the excess over the perfect crystal, for each unit of the fault's area. The strain lies in the fault's plane, and the crystal is free along the normal.", "method": "r²SCAN, with plane waves and PAW, in a periodic cell of 28 atoms with no vacuum, and one fault in its 45 Å. The stacking defines the structure, so none was searched for. The atoms and the cell relaxed along the normal, keeping the threefold symmetry. The plane waves faded out smoothly about a cutoff of 390 eV, with Gaussian smearing of 0.01 eV, and energies are taken to zero width. It was relaxed on 7×7×1 k-points, and its energy is on 11×11×1. The DFT code's search for lower electronic states ran on each final structure, and included magnetic ones. HSE06, PBEsol and LDA repeated it as single points on r²SCAN's structures, at 300, 300 and 300 eV. The structures were scaled by 0.999 for PBEsol and 0.989 for LDA, which brings the pure host to that functional's own volume. HSE06 took the coarser mesh, and its energies add r²SCAN's change from that to the finer one. TASK gave band edges alone. There is no spin–orbit coupling, and no vibration or temperature. Neighbours are listed out to 2.99 Å, or to 1.22 times the nearest one's distance if that is more.", "known_errors": "Against measured intrinsic, I2 and single Shockley faults in 20 semiconductors, the median error was 10% (6 mJ/m²) in r²SCAN, 11% in HSE06, 18% in PBEsol and 29% in LDA. r²SCAN missed by a factor of 1.7 to 4.6 in ZnO, where it was low, and in GaN, InN, BeO, ZnS and ZnSe, where it was high. Other stackings' energies weren't checked. Cells half as long again moved 14 faults' energies by 1.2 mJ/m² (0.5%) on average, and at most by 9 (2.5%). The effect of strain or of carriers hasn't been checked against measurements.", "fault_energy_mJ_per_m2": {"r2SCAN": 67.3, "HSE06": 57.6, "PBEsol": 62.6, "LDA": 67.2}, "agreement": "The methods agree on the sign. They span 9.7, or 15% of their mean size.", "band_edges": {"about": "These are one-electron levels of the repeated cell, with no exciton. Each shift is from the perfect crystal's edge, aligned by the atoms' potentials midway between faults, and a narrowing over the gap means that the bands overlap. r²SCAN looked for the edges at the crystal's valleys and along lines of the plane's zone, and the other functionals took its best k-points, which are in the cell's first two reciprocal vectors. A share is a level's within 4 Å of a fault's middle, where 21% of the atoms lie. A level that the fault binds weakly or repels depends on the faults' spacing, and on the field that their steps of potential leave between them. A shift away from the gap comes from the repetition, and a lone fault has none. Against 12 measured falls of an exciton's energy at stacking faults, HSE06's narrowing had a median error of 23% (0.03 eV). It was within 15% for six of seven faults in 4H-SiC and 78% too large for the (4,1) fault, and 31 to 52% too small in GaN, ZnO and GaAs. Other boundaries' levels weren't checked. Cells half as long again moved five narrowings by 0.02 eV (14%) on average, and more than doubled 3C-SiC's, which is polar.", "HSE06": {"perfect_gap_eV": 0.952, "narrowing_eV": -0.017, "last_filled_level": {"shift_eV": -0.007, "share_near_a_fault": 0.21, "k_in_the_plane": [0.0, 0.0]}, "first_empty_level": {"shift_eV": 0.011, "share_near_a_fault": 0.19, "k_in_the_plane": [0.0, 0.0]}}, "r2SCAN": {"perfect_gap_eV": 0.582, "narrowing_eV": -0.015, "last_filled_level": {"shift_eV": -0.005, "share_near_a_fault": 0.21, "k_in_the_plane": [0.0, 0.0]}, "first_empty_level": {"shift_eV": 0.01, "share_near_a_fault": 0.19, "k_in_the_plane": [0.0, 0.0]}}, "TASK": {"perfect_gap_eV": 1.249, "narrowing_eV": -0.016, "last_filled_level": {"shift_eV": -0.006, "share_near_a_fault": 0.21, "k_in_the_plane": [0.0, 0.0]}, "first_empty_level": {"shift_eV": 0.01, "share_near_a_fault": 0.21, "k_in_the_plane": [0.0, 0.0]}}, "agreement_on_the_narrowing": "The methods agree on the sign. They span 0.002, or 13% of their mean size."}, "rise_in_an_electron's_potential_energy_across_the_fault_towards_the_cation_face_eV": {"r2SCAN": 0.01, "HSE06": 0.014, "PBEsol": 0.007, "LDA": 0.003}, "at_the_fault_r2SCAN": {"energy_for_each_cell_of_the_plane_meV": 60.8, "area_of_that_cell_ang2": 14.47, "on_the_coarser_mesh_mJ_per_m2": 67.5, "expansion_along_the_normal_ang": 0.044, "layers_by_cubic_or_hexagonal_stacking": "cccccchhcccccc", "nearest_inequivalent_atoms": [{"element": "As", "height_ang": -3.67, "stacking": "cubic", "neighbours_ang": "1 Ga at 2.456, 3 Ga at 2.491", "bader_charge_e": -0.76}, {"element": "Ga", "height_ang": -2.87, "stacking": "hexagonal", "neighbours_ang": "1 As at 2.471, 3 As at 2.491", "bader_charge_e": 0.76}, {"element": "As", "height_ang": -0.4, "stacking": "hexagonal", "neighbours_ang": "1 Ga at 2.471, 3 Ga at 2.492", "bader_charge_e": -0.77}, {"element": "Ga", "height_ang": 0.4, "stacking": "hexagonal", "neighbours_ang": "1 As at 2.470, 3 As at 2.492", "bader_charge_e": 0.77}, {"element": "As", "height_ang": 2.87, "stacking": "hexagonal", "neighbours_ang": "1 Ga at 2.470, 3 Ga at 2.490", "bader_charge_e": -0.76}, {"element": "Ga", "height_ang": 3.66, "stacking": "cubic", "neighbours_ang": "1 As at 2.456, 3 As at 2.490", "bader_charge_e": 0.77}]}, "perfect_crystal_r2SCAN": {"space_group": "F-43m (216)", "unstrained_cell_to_which_the_indices_refer": {"a_ang": 5.668, "b_ang": 5.668, "c_ang": 5.668, "alpha": 90.0, "beta": 90.0, "gamma": 90.0}, "bulk_modulus_at_fixed_shape_and_sites_GPa": 72, "unstrained_gap_eV": 0.96, "stress_xx_yy_zz_GPa_tension_positive": [3.1, 3.1, 0.0], "atoms": [{"element": "As", "neighbours_ang": "1 Ga at 2.457, 3 Ga at 2.489", "bader_charge_e": -0.76}, {"element": "Ga", "neighbours_ang": "1 As at 2.457, 3 As at 2.489", "bader_charge_e": 0.76}]}, "structure_r2SCAN": {"space_group": "P3m1 (156)", "cell_ang": [[4.088, 0.0, 0.0], [2.044, 3.54, 0.0], [0.0, 0.0, 45.485]], "atoms_ang": ["Ga 0.000 0.000 -0.023", "As 0.000 0.000 2.435", "Ga 4.088 2.360 3.223", "As 4.088 2.360 5.680", "Ga 2.044 1.180 6.468", "As 2.044 1.180 8.926", "Ga 0.000 0.000 9.714", "As 0.000 0.000 12.171", "Ga 4.088 2.360 12.959", "As 4.088 2.360 15.416", "Ga 2.044 1.180 16.205", "As 2.044 1.180 18.661", "Ga 0.000 0.000 19.457", "As 0.000 0.000 21.928", "Ga 2.044 1.180 22.728", "As 2.044 1.180 25.199", "Ga 0.000 0.000 25.991", "As 0.000 0.000 28.447", "Ga 4.088 2.360 29.235", "As 4.088 2.360 31.692", "Ga 2.044 1.180 32.480", "As 2.044 1.180 34.938", "Ga 0.000 0.000 35.726", "As 0.000 0.000 38.183", "Ga 4.088 2.360 38.971", "As 4.088 2.360 41.429", "Ga 2.044 1.180 42.217", "As 2.044 1.180 44.674"]}, "run_times": ["r²SCAN relaxation of the perfect crystal, in the DFT code (2 atoms): 9 s on 8 vCPUs (AMD EPYC).", "r²SCAN relaxation of a fault, with single points of it and of the perfect crystal, in the DFT code (28 atoms): 143 s on 16 vCPUs (AMD EPYC).", "HSE06 single points on r²SCAN's structures, in the DFT code (28 atoms): 23 s on one H200.", "PBEsol search for the perfect crystal's volume, in the DFT code (2 atoms): 3 s on 8 vCPUs (AMD EPYC).", "PBEsol single points on r²SCAN's structures, in the DFT code (28 atoms): 69 s on 16 vCPUs (AMD EPYC).", "LDA search for the perfect crystal's volume, in the DFT code (2 atoms): 4 s on 8 vCPUs (AMD EPYC).", "LDA single points on r²SCAN's structures, in the DFT code (28 atoms): 81 s on 16 vCPUs (AMD EPYC).", "TASK single points on r²SCAN's structures, in the DFT code (28 atoms): 136 s on 16 vCPUs (AMD EPYC)."]}